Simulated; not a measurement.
{"formula": "Rb2(H3PO4)(SeO4)", "space_group": "Pc", "property": "orbital make-up of the electronic states", "method": {"name": "r²SCAN, with Löwdin's projections of the states", "program": "our DFT code", "known_error": "In our tests on 61 crystals, our DFT code and VASP agreed within 0.05 eV on a centre and 1 point on a share nine times in ten, but another choice of orbitals often changes a share by 10 to 60% of itself, and typically moves a centre by 0.1 eV, or by 0.3 for an early metal's d and 0.7 for a metal's p."}, "notes": ["Our DFT code projects the states on free atoms' orbitals, made orthogonal by Löwdin's method, and our own script averages over energy, so counts and shares are approximate.", "A shell's centre is the mean energy of the middle 80% of its filled states, over all its element's atoms, and its marks are the means around their 10% and 90% points. Its count includes its share of the bonds, so a formally empty shell has one too.", "What a shell has below the lowest energy that is counted, as in the 2s bands of N, O and F, is left out, so its count can be short.", "Energies are from the valence-band top, and states are counted down to −12 eV, or −17 for Rb 4p. A shell may have gaps between its marks, so its centre is a mean and needn't be a level. Weight in a distant band can pull a mark far out, and the centre too.", "The shares of the highest filled and the lowest empty state are means over any states that are degenerate with them. Those within 0.3 eV can differ, since a flatter band nearby can outweigh that state.", "These states are calculated without spin–orbit coupling, which would split Rb 4p and Se 4p.", "The remaining notes are on the crystal's structure and ground state.", "The gap in r²SCAN is typically 20 to 30% too narrow, by our tests."], "caution": "Some of these results are doubtful; see the notes after them.", "structure": {"cell": {"a": 7.478, "b": 7.7, "c": 9.683, "beta": 128.17}, "sites": [["Rb", "2a", 0, 0.0689, 0], ["Rb", "2a", 0.2165, 0.4373, 0.436], ["H", "2a", 0.5089, 0.3417, 0.8344], ["H", "2a", 0.6421, 0.2626, 0.2519], ["H", "2a", 0.7306, 0.2267, 0.6061], ["P", "2a", 0.762, 0.4449, 0.4727], ["Se", "2a", 0.469, 0.0626, 0.9695], ["O", "2a", 0.2641, 0.0791, 0.3829], ["O", "2a", 0.4327, 0.2181, 0.0687], ["O", "2a", 0.4662, 0.1527, 0.8125], ["O", "2a", 0.5202, 0.4756, 0.8333], ["O", "2a", 0.7202, 0.0285, 0.6138], ["O", "2a", 0.7846, 0.2935, 0.3761], ["O", "2a", 0.7589, 0.3571, 0.618], ["O", "2a", 0.9509, 0.4282, 0.0537]], "relaxed_in": "r²SCAN", "starting_structure": "a calculated one from the Materials Project"}, "values": {"filled_shells": {"Rb 4p": {"electrons_per_atom": 6.0, "centre_eV": -7.76, "lower_mark_eV": -7.9, "upper_mark_eV": -7.5}, "H 1s": {"electrons_per_atom": 0.4, "centre_eV": -7.49, "lower_mark_eV": -9.5, "upper_mark_eV": -3.5}, "P 3p": {"electrons_per_atom": 1.1, "centre_eV": -5.34, "lower_mark_eV": -8.0, "upper_mark_eV": -2.1}, "Se 4p": {"electrons_per_atom": 1.4, "centre_eV": -4.7, "lower_mark_eV": -5.7, "upper_mark_eV": -3.4}, "O 2p": {"electrons_per_atom": 5.0, "centre_eV": -2.28, "lower_mark_eV": -6.7, "upper_mark_eV": -0.2}}, "shares_within_0.3_eV_of_the_valence_band_top_percent": {"O 2p": 98, "the rest": 1}, "shares_within_0.3_eV_of_the_conduction_band_bottom_percent": {"O 2p": 28, "H 1s": 3, "the rest": 69}, "shares_of_the_highest_filled_state_percent": {"O 2p": 99, "the rest": 1}, "shares_of_the_lowest_empty_state_percent": {"O 2p": 24, "H 1s": 3, "the rest": 73}}, "ground_state": {"method": "r²SCAN", "program": "our DFT code", "energy_above_hull_meV_per_atom": 0, "magnetic_order": "none"}, "notes_on_the_results": {"notes": ["The highest energy at which Rb 4p holds most of the states is −7.56 eV, with no empty range between that and the next filled states.", "The rest of the states lies in shells that aren't named, such as most elements' outer s, or in no orbital, as between the atoms. At the conduction-band bottom it is so large that the named shells are a poor description. Most metals' empty p shells aren't projected on, so their neighbours' counts and shares take in part of that weight.", "The remaining notes are on the crystal's structure and ground state.", "Learned potentials relaxed some other structures of this formula and put them higher, and DFT didn't calculate them, so one may still be lower."]}, "run_times": {"this_property": ["Our DFT code, r²SCAN single point with density of states (30 atoms, 4×4×4 k-mesh, 8×8×8 k-mesh for the density of states): 2.5 min on 16 vCPUs (AMD EPYC)."]}}